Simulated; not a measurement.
{"formula": "BaRhAl4Si2", "space_group": "P4/mmm", "property": "electric field gradients and quadrupole couplings", "method": {"name": "r²SCAN", "program": "dft", "known_error": "In our tests on 74 crystals, 83 quadrupole couplings of various elements lay typically 10% from the measured ones, and within 25% four times in five, though small ones can be far off."}, "notes": ["The gradients are for atoms at rest. Vzz is the tensor's principal value of largest size. A coupling is the size of eQVzz/h, for the isotope's tabulated quadrupole moment Q (Stone, IAEA, INDC(NDS)-0833, 2021)."], "caution": "Some of these results are doubtful; see the notes after them.", "structure": {"cell": {"a": 4.29, "c": 8.29}, "sites": [["Ba", "1a", 0, 0, 0], ["Rh", "1b", 0, 0, 0.5], ["Al", "4i", 0, 0.5, 0.3366], ["Si", "2h", 0.5, 0.5, 0.1487]], "relaxed_in": "r²SCAN", "starting_structure": "a guess, made by putting other elements into another crystal's structure, and relaxing or resizing it with learned potentials"}, "values": {"sites": {"Ba": {"Vzz_1e21_V_per_m2": 4.67, "asymmetry": 0.0, "isotope": "137Ba", "quadrupole_coupling_size_MHz": 26.7, "highest_NQR_line_MHz": 13.3}, "Rh": {"Vzz_1e21_V_per_m2": -4.15, "asymmetry": 0.0}, "Al": {"Vzz_1e21_V_per_m2": 2.72, "asymmetry": 0.57, "Vzz_axis": "at right angles to c", "isotope": "27Al", "quadrupole_coupling_size_MHz": 9.63, "highest_NQR_line_MHz": 2.74}, "Si": {"Vzz_1e21_V_per_m2": 2.24, "asymmetry": 0.0}}}, "ground_state": {"method": "r²SCAN", "program": "dft", "energy_above_hull_meV_per_atom": 2, "magnetic_order": "none"}, "notes_on_the_results": {"notes": ["By Löwdin's projections, Al's p orbital along the axis of Vzz holds 0.56 electrons, and the two across it 0.72 each on average. These counts move charge from anions to cations, so they compare only between sites with like neighbours, and to about 0.03 electron. In our tests an imbalance of under 0.2 electron followed the gradient poorly.", "At Ba, Rh and Si, a coarser mesh of k-points may change the gradient by up to a quarter, or by 0.04 × 10²¹ V/m² where it is small."]}, "run_times": {"this_property": ["r²SCAN single point with electric field gradients (8 atoms, 2,560 k-points): 7 s on 16 vCPUs (AMD EPYC).", "r²SCAN single point with electric field gradients (8 atoms, 1,210 k-points): 12 s on 4 vCPUs (AMD EPYC).", "r²SCAN single point (8 atoms, 576 k-points): 11 s on 4 vCPUs (AMD EPYC).", "Together these used 3.4 vCPU-minutes."]}}